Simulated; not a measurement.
{"formula": "Ba2WO3F4", "space_group": "Cc", "property": "point defect", "of": {"defect": "Cl on O's site", "site": ["O", "4a", 0.0583, 0.4077, 0.1783]}, "method": {"name": "DD-RSH-CAM supercell at one k-point, with the atoms held where r²SCAN left them after a search in PBEsol, and corrected for its size", "program": "VASP 6.6.1, with our DFT code for the band gap and the permittivities, and pydefect 0.10.1 for the correction", "known_error": "Seventeen donors' levels were 0.19 eV from measured ones on average, but the six deeper than 0.1 eV were 0.4 off and the worst 1.7."}, "notes": ["Only the nearest neighbours are listed, so longer bonds may be left out.", "The remaining notes are on the crystal's structure and ground state.", "In a wide-gap oxide of Ti, V, Nb, Ta, Mo or W, the gap in r²SCAN is typically 0 to 15% below the measured edge of absorption, by our tests.", "With spin–orbit coupling a gap in r²SCAN is usually too narrow, so it needn't be nearer the real one than the gap without."], "caution": "Some of these results are doubtful; see the notes after them.", "structure": {"cell": {"a": 11.481, "b": 9.438, "c": 7.186, "beta": 126.06}, "sites": [["Ba", "4a", 0, 0.1181, 0], ["Ba", "4a", 0.2076, 0.3246, 0.6716], ["W", "4a", 0.3827, 0.031, 0.5483], ["O", "4a", 0.0583, 0.4077, 0.1783], ["O", "4a", 0.2833, 0.1835, 0.3929], ["O", "4a", 0.3674, 0.0607, 0.7919], ["F", "4a", 0.0022, 0.1507, 0.3785], ["F", "4a", 0.1886, 0.0834, 0.893], ["F", "4a", 0.32, 0.4628, 0.0567], ["F", "4a", 0.4619, 0.1664, 0.1905]], "relaxed_in": "r²SCAN", "starting_structure": "a calculated one from the Materials Project"}, "values": {"host_band_gap_eV": 7.4, "stable_charges": [1, 0, -1], "transition_levels": [{"charges": "+1/0", "above_valence_band_eV": 4.61, "below_conduction_band_eV": 2.79}, {"charges": "0/-1", "above_valence_band_eV": 6.64, "below_conduction_band_eV": 0.76}]}, "ground_state": {"method": "r²SCAN", "program": "our DFT code", "energy_above_hull_meV_per_atom": 0, "magnetic_order": "none"}, "notes_on_the_results": {"notes": ["Charges from +1 to −1 were calculated, in a supercell of 80 atoms whose images lie 11.5 Å apart. There, at one mean-value k-point, away from Γ, VASP relaxed eleven defect structures with PBEsol, and then, with r²SCAN, the best at each charge that the defect held. A relaxation stops, often at its first step in the second functional, once it is predicted to gain under 4 meV more in the first or 8 meV in the second, and that gain is counted. One that runs out of steps may have up to 50 meV left. The size correction (after Kumagai and Oba) uses a static permittivity of 10.4 to 19.5 by axis. Of three sites it is on the one that is lowest at a charge of +1, by 0.15 and 1.11 eV in PBEsol. Its other charges were started only there, and on another site its levels may differ.", "VASP then ran DD-RSH-CAM on three of the defect's structures and on the perfect cell, with the atoms held. Those are the states that were stable in r²SCAN or might become so, and the hybrid hasn't tested any other charge. The valence-band top is the perfect cell's highest level, moved by r²SCAN's step from its k-point to the true top, and the gap of 7.4 eV is DD-RSH-CAM's by our DFT code. These values leave out spin–orbit coupling, which narrows the ground state's gap by 0.11 eV. DD-RSH-CAM's share of exact exchange falls from 100% at short range to 33% at long range, which is the inverse of the crystal's electronic permittivity, and is half way between at 0.3 Å. Where a band edge is made of d levels whose shell isn't full, DD-RSH-CAM's gap can be far too wide: by 1 to 3 eV in the monoxides from MnO to NiO (Liu et al., 2020, J. Phys.: Condens. Matter 32, 015502). In our tests it is 0.7 eV too wide in TiO₂, whose shell is empty, and in LiCoO₂, whose cobalt has no moment, it is 6.5 eV where HSE06 gives 4.2.", "As the Fermi level rises through the gap, the defect's charge goes from +1 to 0, then −1. (+1/0) lies 4.61 eV above the valence-band top and 2.79 eV below the conduction-band bottom. (0/−1) lies 6.64 eV above the valence-band top and 0.76 eV below the conduction-band bottom.", "Counting from the valence-band top, the study from r²SCAN's energies, in HSE06's gap of 5.3 eV, has (+1/0) at 3.75 eV; (0/−1) at 4.91 eV. That puts (+1/0) 1.54 eV and (0/−1) 0.39 eV below HSE06's conduction-band bottom.", "At a charge of +1, it has 1 W at 2.31 Å, 1 O at 2.79 Å, 1 F at 2.81 Å and 3 Ba at 3.07 to 3.19 Å, where O had 1 W at 1.75 Å, 1 F at 2.88 Å, 3 Ba at 2.92 to 3.07 Å and 1 O at 2.97 Å, and lies 0.4 Å off the site. At a charge of 0, with one unpaired electron and 80% of the atoms' spin on one W, it has 1 W at 2.34 Å, 1 O at 2.78 Å, 1 F at 2.82 Å and 3 Ba at 3.05 to 3.15 Å, where O had 1 W at 1.75 Å, 1 F at 2.88 Å, 3 Ba at 2.92 to 3.07 Å and 1 O at 2.97 Å, and lies 0.4 Å off the site. At a charge of −1, it has 1 W at 2.36 Å, 1 O at 2.77 Å, 1 F at 2.82 Å and 3 Ba at 3.03 to 3.10 Å, where O had 1 W at 1.75 Å, 1 F at 2.88 Å and 3 Ba at 2.92 to 3.07 Å, and lies 0.4 Å off the site.", "At a charge of −1, DD-RSH-CAM leaves a force of 2.3 eV/Å, net of any in the perfect cell, on an atom, so that state might gain up to some tenths of an eV by relaxing.", "In the study in r²SCAN, the last electron at a charge of −1 is bound hardly more deeply, if at all, than one that traps itself in the perfect crystal, which gains 0.74 eV with its self-interaction avoided. So it may belong or pass to the host, and that charge may not be stable."]}, "run_times": {"this_property": ["Our DFT code, r²SCAN DFPT permittivity and Born charges with their ground state (20 atoms, 32 k-points, further k-points of its own for the field's response): 19 s on 16 vCPUs (AMD EPYC).", "Our DFT code, RPA@r²SCAN dielectric matrix at one q-point with its ground state (20 atoms, 2 k-points, 1,313 empty bands, 150 eV screening cutoff): 19 s on 16 vCPUs (AMD EPYC).", "Our DFT code, DD-RSH-CAM single point (20 atoms, 18 k-points): 35 s on 16 vCPUs (Intel Xeon 6975P-C).", "Our DFT code, DD-RSH-CAM's screened stand-in single point with band energies (20 atoms, 18 k-points, bands at 2 k-points): 3.1 min on 16 vCPUs (Intel Xeon).", "Our DFT code, r²SCAN single point (20 atoms, 32 k-points): 19 s on 4 vCPUs (Intel Xeon).", "Our DFT code, HSE06 single point with band energies (20 atoms, 18 k-points, bands at 2 k-points): 53 s on 16 vCPUs (AMD EPYC).", "Our DFT code, r²SCAN single point with band energies (20 atoms, 60 k-points, bands at 4 k-points): 28 s on 4 vCPUs (Intel Xeon).", "Our DFT code, r²SCAN DFPT Γ-point phonons, permittivity and Born charges with their ground state (20 atoms, 32 k-points, further k-points of its own for the field's response): 57 s on 16 vCPUs (AMD EPYC).", "pydefect, finite-size charge corrections, 13 runs: 1 to 2 s each on 4 vCPUs, summing to 20 s.", "Its runs, timed or not, include those on the perfect crystal, and the semilocal search for the defect's structures."]}}